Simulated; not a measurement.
{"material": "amorphous Ge₄₄Sb₁₇Se₃₉", "nominal_atomic_percent": {"Ge": 44.0, "Sb": 17.0, "Se": 39.0}, "how_its_cells_were_made": "A learned potential (a NEP) cooled 6 melts of about 100 atoms (starting temperature 1200 K) at 0.7 K/ps, under 0.3 GPa, and another, PET-MAD, annealed them. VASP, in r²SCAN+rVV10 without spin, then relaxed each glass's atoms and volume at 0 K. The melts were cooled under a load, which was chosen to bring six trial glasses near their measured densities. So fast a quench leaves more disorder than a real glass has, and the composition may really crystallise or unmix.", "cell": "Number 5 of 6. One cell's values scatter about the glass's.", "atoms_in_the_cell": {"Ge": 43, "Sb": 16, "Se": 38}, "structure": {"method": "A learned potential's quench, last relaxed in r²SCAN+rVV10 by our DFT code.", "cubic_cell_side_angstrom": 13.815, "positions_angstrom": {"Ge": [[10.25, 2.4, 3.32], [5.84, 11.59, 6.62], [1.95, 10.89, 4.83], [3.0, 4.53, 9.09], [3.83, 12.45, 5.49], [4.45, 11.73, 0.26], [0.7, 2.15, 11.07], [7.71, 3.81, 0.59], [5.29, 3.73, 0.44], [11.22, 4.33, 0.34], [8.11, 13.54, 0.72], [0.69, 0.96, 6.86], [10.44, 2.35, 8.84], [8.07, 3.38, 2.91], [8.22, 4.7, 6.38], [0.08, 7.45, 8.35], [12.48, 4.4, 5.79], [2.73, 12.16, 8.94], [8.04, 5.45, 4.1], [8.74, 9.33, 11.02], [10.35, 3.44, 6.66], [5.86, 6.41, 3.49], [5.48, 5.07, 8.67], [9.64, 11.35, 0.68], [5.08, 8.09, 5.21], [1.14, 4.42, 0.14], [6.2, 11.03, 10.72], [13.5, 3.9, 9.75], [0.22, 3.31, 7.36], [10.12, 6.53, 3.46], [2.5, 8.58, 5.73], [13.07, 10.0, 13.49], [12.92, 13.02, 7.52], [0.93, 11.19, 1.1], [13.03, 6.77, 6.14], [2.19, 12.11, 11.46], [11.16, 8.03, 5.06], [13.81, 12.42, 4.37], [7.06, 9.73, 5.51], [8.14, 6.77, 7.7], [6.31, 1.19, 8.55], [1.09, 5.9, 10.0], [5.91, 13.62, 13.35]], "Sb": [[9.39, 9.04, 6.89], [12.26, 9.43, 9.32], [9.8, 7.97, 1.27], [3.27, 0.5, 7.4], [9.16, 5.73, 13.31], [11.32, 13.65, 9.56], [7.76, 5.64, 10.12], [4.46, 7.34, 13.35], [7.37, 13.6, 3.49], [4.03, 4.61, 2.69], [0.56, 9.8, 11.21], [11.22, 1.82, 13.25], [12.7, 7.92, 1.4], [11.86, 4.44, 3.0], [5.17, 10.24, 2.53], [1.63, 7.31, 12.13]], "Se": [[12.9, 5.64, 13.11], [4.7, 10.68, 8.54], [0.58, 4.06, 2.54], [1.09, 6.98, 4.65], [8.26, 2.15, 9.76], [5.59, 13.46, 10.96], [11.84, 12.03, 5.65], [7.81, 10.53, 3.36], [6.22, 2.2, 3.73], [6.76, 7.9, 10.95], [2.33, 8.28, 8.09], [12.03, 9.59, 3.49], [11.19, 4.2, 10.21], [2.98, 2.38, 10.32], [2.43, 12.96, 0.71], [10.28, 1.38, 5.44], [6.46, 7.66, 1.54], [8.38, 1.84, 13.18], [3.76, 10.34, 12.28], [0.68, 11.2, 7.81], [4.72, 4.98, 12.32], [13.05, 12.42, 2.17], [13.76, 13.74, 10.59], [11.46, 11.66, 12.85], [0.62, 0.9, 4.48], [7.9, 10.24, 13.1], [5.71, 7.3, 7.54], [2.2, 9.83, 2.62], [10.9, 0.71, 1.8], [4.78, 12.97, 3.29], [4.34, 1.58, 0.09], [8.5, 11.07, 9.46], [0.38, 2.04, 13.44], [7.4, 13.33, 7.06], [2.93, 6.69, 1.58], [10.66, 7.93, 10.87], [6.08, 3.61, 6.81], [2.43, 4.11, 6.8]]}}, "density": {"method": "The volume that VASP's r²SCAN+rVV10 gave after the learned potential's quench.", "known_error": "It was about 4% under the measured density in 32 chalcogenide glasses and films.", "g_per_cm3": 5.08}, "thermal_conductivity": {"method": "Calculated by the harmonic theory of Allen and Feldman, in r²SCAN+rVV10 without spin, by our plane-wave PAW DFT code. That relaxed the cell's atoms again at its volume, to 0.003 eV/Å, and found its force constants by perturbation theory, at 300 eV and Γ. They were interpolated to 4×4×4 wavevectors, with the long-ranged forces of the Born charges. A mode's diffusivity sums its couplings to the others by the heat flux, and we gave that sum's delta function a Gaussian's standard deviation of 0.43 meV, which is four spacings of the lower half of the modes. The modes have Bose–Einstein statistics, and the structure is frozen at every temperature. Anharmonicity, the long free paths of sound waves, any electrons' heat and a film's interfaces are left out.", "known_error": "It usually reads low, and it failed its check on changes. For about 35 chalcogenide glasses and films at room temperature, it gave a median of about 0.75 of the measured value, and 0.6 to 1.15 for eight in ten. Most bulk selenides read about 0.7, as did Ge₂Sb₂Te₅, the best-measured film, while one laboratory's films and two Te-rich glasses mostly read high. It followed the changes among bulk Ge–Ga–Se glasses, but among like tellurides it did worse than assuming none. Other temperatures are unchecked, and many such glasses soften or crystallise below 600 K.", "at_300_k_w_per_m_k": 0.205, "along_x_y_and_z_at_300_k_w_per_m_k": [0.207, 0.204, 0.204], "by_temperature_w_per_m_k": {"100 K": 0.183, "150 K": 0.196, "200 K": 0.201, "250 K": 0.204, "300 K": 0.205, "400 K": 0.207, "500 K": 0.207, "600 K": 0.208}}, "dielectric_response": {"method": "Perturbation theory in r²SCAN+rVV10 by our DFT code, on one shifted k-point, with the ions' part from the harmonic modes at Γ. One soft mode can dominate that part in a cell.", "known_error": "These weren't checked against measurements, and defect levels in a quenched cell's gap can inflate them. In 99 chalcogenide cells the electronic constant was a median 6% above that of a method in VASP, and the static one 9%. In this cell, the program warned that the k-points may be too few for this response.", "electronic_dielectric_constant": 16.2, "static_dielectric_constant": 25.4, "mean_born_charges_e": {"Ge": 1.39, "Sb": 1.25, "Se": -2.1}}, "run_times": ["r²SCAN+rVV10 relaxation, perturbation theory with a field and Allen–Feldman sums in our DFT code (97 atoms): 876 s on 16 vCPUs (AMD EPYC)."]}